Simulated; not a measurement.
{"material": "amorphous SiO₂/largely crystalline HfO₂ with an oxide layer of 50% Ra and 50% Yb", "family": "dipole layers between amorphous silica and largely crystalline hafnia", "design": {"dopant": "Yb", "codopant": "Ra", "share": 50}, "added_cations_1e14_per_cm2": {"Ra": 3.63, "Yb": 3.63}, "method": "Learned potentials made this structure. NEP89 quenched the two films, and PET-MAD relaxed them, and then, with every mass set to 25 u, melted the middle of the stack at 5000 K, held it at 3200 K for 4.5 ps, cooled it to 1400 K in 9 ps and then to 100 K, and relaxed it. r²SCAN in VASP at 420 eV (PAW, Γ point, dipole correction) then relaxed it for up to 12 steps, towards 0.12 eV/Å. Atoms tagged 0 stayed where the potentials put them, and those tagged 2 moved as one body. A threshold shift is the vacuum step of a blank, which is the same stack with a layer of HfO₂, less this stack's. The learned potential is poor for open 4f shells, so it melted Lu in place of Yb, and only the DFT relaxation tells the two apart. There Yb is trivalent, with its 4f electrons held in the core, so their levels are left out of the gap. Our DFT code has no PAW file of Eu, Gd or Yb with 4f in the core, so VASP calculated these cells. The undoped ones are our DFT code's.", "check_against_measurements": "This method missed its check: for six elements, differences between mean shifts were 0.32 V off, where 0.25 was allowed and predicting no change gives 0.44. That supports a large change's direction, and not its size. The other quantities are unchecked. No measured shift was compared for Ra. No measured shift was compared for Yb.", "limits": "There is no silicon channel, gate metal or fixed charge, and the layer was put at the interface by hand. The potentials have no explicit long-range electrostatics. PET-MAD's energies favour large dipoles more than r²SCAN's do, so it probably exaggerates differences between layers. The slab's free faces can set its gap. The melt's height is fixed by an assumed volume for each oxide, which the added thickness mostly repeats.", "note": "This is one small glass. Its step scatters from glass to glass by 0.6 to 1.2 V, depending on the layer, so only the mean of many is a prediction. A state's shares are of its weight inside VASP's PAW spheres, and another division would give other shares.", "zero_of_the_shifts": "The blank only adds HfO₂ to HfO₂, which should shift nothing, yet its vacuum step lies 0.26 ± 0.05 V from that of the stack with no layer, for an unknown cause. So the zero of these shifts is unsure by about that much, and those from the blank were mostly more negative than the measured ones.", "threshold_shift_of_all_cells_V": {"mean": -0.791, "standard_error": 0.085, "cells": 128, "mean_from_the_stack_with_no_layer": -0.526}, "r2SCAN": {"vacuum_step_hafnia_less_silica_eV": -0.592, "slab_gap_eV": 4.181, "highest_filled_state_shares": {"O": 0.92, "Si": 0.0, "Hf": 0.04, "Yb": 0.01, "Ra": 0.03}, "lowest_empty_state_shares": {"O": 0.23, "Si": 0.01, "Hf": 0.56, "Yb": 0.04, "Ra": 0.17}, "threshold_shift_V": -0.182, "largest_force_left_eV_per_angstrom": 0.19, "dopants": {"Ra": {"effective_coordination_number": 6.73, "oxygen_bond_angstrom": 2.844, "share_of_its_oxygens_on_Si": 0.64, "share_of_its_oxygens_on_Hf": 0.55}, "Yb": {"effective_coordination_number": 5.71, "oxygen_bond_angstrom": 2.225, "share_of_its_oxygens_on_Si": 0.65, "share_of_its_oxygens_on_Hf": 0.48}}, "Si_O_Si_bridges": 39, "oxygens_on_one_Si": 18, "O_O_bonds": 0}, "structure_from_the_learned_potentials": {"cell_angstrom": [10.5, 10.5, 30.0], "elements": "O O O O O O Si O O O O Si O Si O O O O O O Si Si O O O Si O O Si Si O O Si O O O Si Si O O O Si O Si O Si O O O O O Si Si Si O O Si Si O Si O Si O Si O O O Si O O O Si O O O Hf O O O Hf Hf Hf O O O Hf Hf O O O O O O O O O O O Hf O O Hf O Hf O Hf O O Hf Hf O O Hf O O Hf Hf Hf O O O O O Hf Hf Hf O O O O O O Hf O O O Hf Hf O O Hf Hf O O O Yb Yb Yb O O O O O O O Yb Ra O O Ra Ra Ra", "tags": "100011010110110101000100011010111101001101001011100110001101101100100010121122221211212212122221111112212112212121122112222121111212211211122212111111111111111111", "positions_angstrom": [[8.916, 3.201, 15.095], [0.661, 9.747, 8.426], [6.392, 0.08, 6.162], [7.056, 6.276, 8.051], [5.831, 3.469, 14.841], [6.569, 4.565, 10.022], [3.548, 4.322, 8.673], [1.127, 7.378, 16.849], [1.014, 5.761, 5.803], [1.449, 9.243, 10.794], [5.684, 3.43, 12.236], [2.032, 4.522, 6.102], [2.923, 7.261, 11.667], [6.397, 8.915, 10.185], [0.21, 8.219, 6.308], [8.904, 2.209, 9.758], [8.786, 9.761, 7.151], [3.646, 5.55, 9.753], [6.623, 9.384, 8.576], [3.448, 2.837, 9.32], [7.683, 5.137, 8.982], [6.572, 8.429, 14.562], [4.848, 4.446, 7.704], [6.923, 8.059, 6.226], [3.56, 4.6, 5.45], [10.445, 5.59, 9.598], [5.173, 5.972, 11.849], [0.083, 6.417, 8.215], [1.499, 10.39, 9.66], [8.781, 2.547, 8.176], [6.026, 10.269, 11.122], [0.653, 6.564, 10.661], [1.367, 7.785, 11.49], [7.958, 7.938, 13.952], [0.452, 0.403, 6.048], [3.1, 8.675, 15.829], [10.4, 6.648, 6.605], [6.131, 1.59, 6.729], [0.393, 4.031, 9.812], [9.738, 5.691, 14.384], [1.228, 3.154, 5.653], [10.374, 2.573, 10.466], [7.602, 1.926, 7.288], [0.953, 1.858, 6.614], [10.072, 2.774, 12.011], [5.069, 4.354, 6.097], [8.855, 5.705, 10.008], [5.028, 7.941, 10.116], [7.653, 5.045, 12.433], [2.431, 1.623, 7.224], [10.278, 2.245, 7.668], [2.017, 8.7, 17.027], [4.826, 2.917, 13.551], [3.51, 1.493, 8.416], [5.62, 2.829, 5.777], [5.017, 1.381, 7.882], [6.067, 0.247, 12.701], [6.275, 4.812, 11.615], [8.871, 6.285, 6.118], [4.194, 6.724, 10.77], [0.884, 1.321, 10.16], [7.275, 6.494, 6.46], [7.4, 1.064, 13.151], [9.348, 4.705, 15.605], [2.263, 4.556, 7.714], [8.531, 4.134, 8.044], [7.6, 8.114, 10.91], [10.399, 9.663, 6.981], [6.222, 5.468, 5.705], [3.064, 0.186, 9.225], [0.446, 7.781, 12.801], [7.186, 9.444, 7.04], [7.558, 9.076, 20.878], [4.073, 10.177, 24.537], [4.144, 6.539, 20.79], [9.375, 7.812, 20.4], [9.31, 2.53, 22.536], [7.57, 7.736, 24.492], [7.575, 10.179, 24.54], [5.821, 3.778, 24.12], [5.825, 2.725, 20.497], [7.572, 1.119, 23.015], [0.985, 10.002, 17.181], [5.957, 9.32, 18.844], [4.071, 2.484, 24.487], [0.382, 0.108, 19.097], [4.076, 6.364, 23.014], [9.323, 10.5, 22.726], [2.283, 1.089, 18.98], [4.07, 4.927, 24.545], [0.554, 6.675, 20.927], [2.316, 2.524, 22.535], [0.576, 4.924, 24.55], [9.318, 7.778, 22.534], [5.825, 0.001, 22.723], [7.447, 3.859, 20.453], [5.963, 1.345, 19.04], [4.073, 9.097, 20.609], [2.301, 2.711, 20.294], [7.565, 6.606, 20.711], [9.174, 1.279, 18.893], [5.825, 9.029, 24.112], [5.818, 2.527, 22.532], [3.998, 5.292, 18.741], [7.571, 4.928, 24.549], [9.306, 2.786, 20.362], [5.917, 4.18, 17.853], [0.566, 2.482, 24.49], [9.32, 3.778, 24.124], [5.792, 7.866, 20.397], [5.824, 5.248, 22.73], [4.058, 1.403, 20.857], [7.572, 6.367, 23.02], [0.172, 4.696, 16.607], [5.587, 6.737, 18.57], [2.326, 9.026, 24.112], [0.576, 6.361, 23.017], [7.572, 10.457, 19.531], [7.628, 1.383, 20.958], [2.332, 7.773, 22.528], [7.565, 2.485, 24.492], [4.08, 7.734, 24.485], [9.324, 5.251, 22.737], [2.383, 7.768, 20.396], [4.072, 1.115, 23.012], [0.521, 5.084, 18.627], [7.961, 5.322, 16.409], [0.749, 9.08, 20.271], [0.502, 1.392, 20.792], [0.581, 7.732, 24.484], [4.395, 0.282, 17.18], [2.324, 5.246, 22.727], [9.323, 9.03, 24.117], [9.14, 9.287, 18.849], [9.276, 3.936, 18.695], [0.574, 10.173, 24.543], [5.841, 5.129, 16.063], [4.157, 0.099, 19.197], [4.173, 3.856, 20.191], [2.321, 10.498, 22.724], [0.572, 1.114, 23.017], [2.322, 3.777, 24.12], [0.622, 3.898, 20.381], [5.825, 7.776, 22.528], [3.969, 5.443, 16.656], [8.832, 6.985, 12.318], [8.343, 2.973, 13.065], [4.946, 8.617, 16.938], [2.964, 8.78, 18.419], [3.395, 3.446, 13.973], [6.761, 9.352, 15.922], [5.759, 7.138, 15.267], [9.48, 6.556, 18.772], [2.26, 6.271, 19.014], [2.314, 3.78, 18.43], [7.63, 5.296, 18.875], [2.102, 6.134, 14.596], [5.746, 9.35, 13.52], [4.871, 1.281, 13.306], [9.243, 8.03, 16.373], [2.575, 2.067, 16.252], [7.038, 1.581, 16.441]]}, "structure_after_r2SCAN": {"cell_angstrom": [10.5, 10.5, 30.0], "elements": "O O O O O O Si O O O O Si O Si O O O O O O Si Si O O O Si O O Si Si O O Si O O O Si Si O O O Si O Si O Si O O O O O Si Si Si O O Si Si O Si O Si O Si O O O Si O O O Si O O O Hf O O O Hf Hf Hf O O O Hf Hf O O O O O O O O O O O Hf O O Hf O Hf O Hf O O Hf Hf O O Hf O O Hf Hf Hf O O O O O Hf Hf Hf O O O O O O Hf O O O Hf Hf O O Hf Hf O O O Yb Yb Yb O O O O O O O Yb Ra O O Ra Ra Ra", "tags": "100011010110110101000100011010111101001101001011100110001101101100100010121122221211212212122221111112212112212121122112222121111212211211122212111111111111111111", "positions_angstrom": [[8.929, 2.938, 14.915], [0.661, 9.747, 8.426], [6.392, 0.08, 6.162], [7.056, 6.276, 8.051], [5.905, 3.316, 14.456], [6.524, 4.529, 9.916], [3.548, 4.322, 8.673], [1.333, 6.981, 16.559], [1.014, 5.761, 5.803], [1.455, 9.204, 10.783], [5.479, 3.276, 11.92], [2.032, 4.522, 6.102], [2.914, 7.221, 11.646], [6.412, 8.793, 10.125], [0.21, 8.219, 6.308], [8.925, 2.216, 9.76], [8.786, 9.761, 7.151], [3.591, 5.544, 9.734], [6.623, 9.384, 8.576], [3.448, 2.837, 9.32], [7.683, 5.137, 8.982], [6.705, 8.175, 14.28], [4.848, 4.446, 7.704], [6.923, 8.059, 6.226], [3.56, 4.6, 5.45], [10.475, 5.558, 9.577], [5.14, 5.893, 11.79], [0.083, 6.417, 8.215], [1.51, 10.364, 9.664], [8.781, 2.547, 8.176], [6.045, 10.164, 11.003], [0.608, 6.546, 10.68], [1.369, 7.763, 11.52], [8.094, 7.806, 13.624], [0.452, 0.403, 6.048], [3.272, 8.281, 15.413], [10.4, 6.648, 6.605], [6.131, 1.59, 6.729], [0.438, 4.009, 9.788], [9.701, 5.343, 13.966], [1.228, 3.154, 5.653], [10.415, 2.555, 10.454], [7.602, 1.926, 7.288], [0.953, 1.858, 6.614], [10.144, 2.748, 11.999], [5.069, 4.354, 6.097], [8.882, 5.626, 10.013], [5.0, 7.882, 10.044], [7.546, 4.843, 12.328], [2.431, 1.623, 7.224], [10.278, 2.245, 7.668], [2.205, 8.312, 16.617], [4.798, 2.735, 13.312], [3.51, 1.493, 8.416], [5.62, 2.829, 5.777], [5.017, 1.381, 7.882], [6.093, 0.085, 12.573], [6.175, 4.682, 11.503], [8.871, 6.285, 6.118], [4.177, 6.696, 10.746], [0.897, 1.291, 10.152], [7.275, 6.494, 6.46], [7.418, 0.91, 13.02], [9.434, 4.446, 15.303], [2.263, 4.556, 7.714], [8.531, 4.134, 8.044], [7.587, 7.923, 10.783], [10.399, 9.663, 6.981], [6.222, 5.468, 5.705], [3.064, 0.186, 9.225], [0.467, 7.728, 12.826], [7.186, 9.444, 7.04], [7.79, 8.674, 20.374], [4.313, 9.749, 24.026], [4.398, 6.13, 20.303], [9.614, 7.438, 19.913], [9.55, 2.102, 22.025], [7.81, 7.309, 23.981], [7.816, 9.752, 24.029], [6.061, 3.35, 23.609], [6.054, 2.326, 20.004], [7.812, 0.692, 22.504], [1.188, 9.629, 16.732], [6.144, 8.949, 18.423], [4.311, 2.056, 23.976], [0.598, -0.279, 18.658], [4.316, 5.936, 22.503], [9.563, 10.072, 22.215], [2.493, 0.71, 18.521], [4.31, 4.499, 24.034], [0.773, 6.249, 20.424], [2.556, 2.096, 22.024], [0.816, 4.496, 24.039], [9.558, 7.35, 22.023], [6.065, -0.427, 22.212], [7.679, 3.428, 19.969], [6.184, 0.948, 18.571], [4.298, 8.691, 20.159], [2.538, 2.327, 19.799], [7.795, 6.201, 20.267], [9.414, 0.906, 18.404], [6.065, 8.601, 23.601], [6.058, 2.1, 22.021], [4.214, 4.902, 18.35], [7.811, 4.501, 24.038], [9.541, 2.389, 19.87], [6.066, 3.833, 17.471], [0.806, 2.054, 23.979], [9.56, 3.351, 23.613], [6.032, 7.488, 19.92], [6.064, 4.82, 22.219], [4.299, 0.995, 20.379], [7.813, 5.939, 22.509], [0.312, 4.463, 16.196], [5.86, 6.377, 18.124], [2.566, 8.598, 23.602], [0.816, 5.933, 22.506], [7.794, 10.068, 19.035], [7.86, 0.958, 20.466], [2.572, 7.345, 22.017], [7.805, 2.058, 23.982], [4.32, 7.307, 23.974], [9.564, 4.824, 22.226], [2.618, 7.401, 19.922], [4.312, 0.687, 22.501], [0.75, 4.772, 18.224], [8.106, 5.134, 16.114], [0.982, 8.676, 19.808], [0.719, 0.974, 20.326], [0.821, 7.304, 23.973], [4.553, -0.117, 16.748], [2.564, 4.818, 22.216], [9.564, 8.603, 23.606], [9.39, 8.922, 18.417], [9.54, 3.608, 18.289], [0.814, 9.745, 24.032], [6.015, 4.887, 15.741], [4.376, -0.289, 18.741], [4.387, 3.439, 19.772], [2.561, 10.07, 22.213], [0.812, 0.686, 22.506], [2.562, 3.35, 23.609], [0.87, 3.48, 19.923], [6.065, 7.349, 22.017], [4.194, 5.298, 16.311], [8.953, 6.671, 12.181], [8.324, 2.852, 12.929], [5.093, 8.144, 16.584], [3.166, 8.406, 17.998], [3.363, 3.192, 13.778], [6.941, 8.974, 15.693], [5.917, 6.832, 14.859], [9.684, 6.201, 18.332], [2.504, 5.888, 18.611], [2.558, 3.434, 17.98], [7.861, 4.933, 18.443], [2.224, 5.72, 14.321], [5.815, 9.171, 13.363], [4.889, 1.091, 13.169], [9.499, 7.743, 15.924], [2.563, 1.441, 15.783], [6.91, 1.188, 15.964]]}, "run_times": ["melt and quench of 2 cells with the learned potential PET-MAD, 64 runs (162 atoms): 2,057 to 6,083 s each on 4 vCPUs (AMD EPYC, Intel Xeon).", "r²SCAN relaxation in VASP, 128 runs (162 atoms): 1,213 to 7,098 s each on 16 vCPUs (AMD EPYC, Intel Xeon).", "HSE06 single point in VASP, 4 runs (162 atoms): 1,849 to 2,240 s each on 16 vCPUs (AMD EPYC, Intel Xeon)."]}